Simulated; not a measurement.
{"formula": "Mn2FeMoO6", "space_group": "P1", "property": "effective masses", "method": {"name": "r²SCAN+U without spin–orbit coupling or phonons, as the bare bands' conductivity masses, averaged over each edge's carriers at 300 K", "program": "The DFT code and BoltzTraP2 26.3.1"}, "notes": ["A carrier's mass is the harmonic mean over directions.", "The distance to the next band is the least at one k-point, among the states within 0.1 eV of the edge.", "A density-of-states mass is that of one band with both spins which would hold as many carriers.", "The moments are held in their order, which a real crystal may have lost at 300 K. Another order, even of nearly the same energy, can halve or double a heavy mass.", "These masses can depend strongly on the U, and with the same U two codes differed by a quarter in one of our tests. Real carriers in such a crystal may hop as small polarons, which are left out.", "Coordinates of k are in the reciprocal axes of the conventional cell.", "The remaining notes are on the crystal's structure and ground state.", "The gap in r²SCAN+U may be too narrow, but a U on Mo or W can also open a gap in a crystal that is really a metal.", "r²SCAN+U can choose the wrong magnetic order, or give one to a crystal that really has none.", "With a U, an order of the d orbitals can distort a crystal far more than it really does."], "caution": "Some of these results are doubtful; see the notes after them.", "structure": {"cell": {"a": 5.227, "b": 5.237, "c": 5.523, "alpha": 90.73, "beta": 118.04, "gamma": 119.35}, "sites": [["Mn", "1a", 0, 0, 0], ["Mn", "1a", 0.001, 0.4873, 0.5046], ["Fe", "1a", 0.4539, 0.2217, 0.6693], ["Mo", "1a", 0.4357, 0.7104, 0.1523], ["O", "1a", 0.2652, 0.3296, 0.8562], ["O", "1a", 0.2647, 0.428, 0.3501], ["O", "1a", 0.5112, 0.071, 0.3602], ["O", "1a", 0.5166, 0.9304, 0.8625], ["O", "1a", 0.8862, 0.8158, 0.3556], ["O", "1a", 0.9314, 0.5858, 0.8676]], "relaxed_in": "r²SCAN+U (U = 1.7 eV on Mn, 2.5 eV on Fe and 2.7 eV on Mo)", "starting_structure": "a calculated one from the Open Quantum Materials Database"}, "values": {"electron_mass_mₑ": 2.1, "electron_masses_by_direction_mₑ": {"at 16° from the normal to the bc plane": 1.0, "at 35° from b": 3.1, "at 37° from c": 7.2}, "electron_density_of_states_mass_mₑ": 2.9, "effective_density_of_conduction_states_at_300_K_per_cm3": 1.2e+20, "conduction_bottom_at": "near k = (−0.24, 0.07, 0.28)", "distance_to_the_next_conduction_band_of_its_spin_eV": 0.11, "distance_to_the_conduction_bottom_of_the_other_spin_eV": 0.87, "hole_mass_mₑ": 3.7, "hole_masses_by_direction_mₑ": {"at 25° from c": 2.3, "at 29° from b": 3.8, "at 36° from the normal to the bc plane": 10}, "hole_density_of_states_mass_mₑ": 3.4, "effective_density_of_valence_states_at_300_K_per_cm3": 1.6e+20, "valence_top_at": "near k = (−0.55, 0.47, 0.45)", "distance_to_the_next_valence_band_of_its_spin_eV": 0.48, "distance_to_the_valence_top_of_the_other_spin_eV": 0.47}, "ground_state": {"method": "r²SCAN+U", "program": "dft", "energy_above_hull_meV_per_atom": 68, "magnetic_order": "ferrimagnetic"}, "notes_on_the_results": {"notes": ["HSE06 puts the valence top at zone-boundary point k = (−0.5, 0.5, 0.5), so the holes' masses may differ from these.", "The remaining notes are on the crystal's structure and ground state.", "The crystal's relaxation began in space group R3 with 10 atoms in the primitive cell, and didn't keep that symmetry."], "on_the_method": {"known_error": "We have no test on magnets or on bands as narrow as its holes', whose masses depend strongly on the functional and the U, and whose real carriers often hop as small polarons."}}, "run_times": {"this_property": ["r²SCAN+U single point with band energies, 6 runs (10 atoms, 7×7×7 k-mesh, spin-polarised): from 39 s (bands at 2 k-points) to 2.1 min (bands at 320 k-points) on 16 vCPUs, summing to 6.9 min.", "BoltzTraP2, band interpolation and Boltzmann transport (10 atoms, 4 bands, 779 irreducible k-points): 20 s on 4 vCPUs (Intel Xeon).", "Together these used 1.9 vCPU-hours."]}}